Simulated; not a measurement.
{"formula": "BaGd2Mn2O7", "space_group": "P4_2/mnm", "property": "Bader charges", "method": {"name": "r²SCAN+U (U = 1.7 eV on Mn), with Bader's analysis of the density", "program": "our DFT code", "known_error": "In our tests on over 100 crystals, our DFT code's and VASP's mean charges of an element differed by 0.01 e in the median, and by about 0.3 e at most, in perchlorates, where our DFT code's match a calculation with all the electrons."}, "notes": ["Sites are numbered by element in the order of the structure's list, and are given only where an element's atoms differ by 0.05 e or more.", "A Bader charge is not an oxidation state: in a salt it's usually smaller, and in an alloy it also counts how the atoms share the space.", "Our own script averages the atoms' charges, and gives any maximum of the density on a bond between two like atoms of a non-metal or metalloid to those atoms.", "Electrons between the atoms, as in an electride, count as an atom's unless the density has a maximum there.", "The remaining notes are on the crystal's structure and ground state.", "r²SCAN+U can choose the wrong magnetic order, or give one to a crystal that really has none."], "caution": "The crystal's structure or ground state is in some doubt; see the notes after the results.", "values": {"mean_charges_e": {"Ba": 1.56, "Gd": 2.13, "Mn": 1.77, "O": -1.34}, "charges_of_unlike_sites_e": {"O1": -1.32, "O2": -1.33, "O3": -1.31, "O4": -1.32, "O5": -1.38}, "mean_basin_volumes_Å3": {"Ba": 21.0, "Gd": 14.5, "Mn": 7.7, "O": 12.7}}, "structure": {"cell": {"a": 5.568, "c": 19.903}, "sites": [["Ba", "4f", 0.2446, 0.2446, 0], ["Gd", "8j", 0.2276, 0.2276, 0.1833], ["Mn", "8j", 0.246, 0.246, 0.3975], ["O", "4e", 0, 0, 0.0981], ["O", "4e", 0, 0, 0.3761], ["O", "4g", 0.2706, 0.7294, 0], ["O", "8h", 0, 0.5, 0.1118], ["O", "8j", 0.3053, 0.3053, 0.2903]], "relaxed_in": "r²SCAN+U (U = 1.7 eV on Mn)", "starting_structure": "a measured one from the Crystallography Open Database"}, "ground_state": {"method": "r²SCAN+U", "program": "our DFT code", "energy_above_hull_meV_per_atom": 3, "magnetic_order": "antiferromagnetic", "kind_of_order_is_decided_in_this_method": false}, "notes_on_the_results": {"notes": ["The remaining notes are on the crystal's structure and ground state.", "The magnetic order is undecided, since the lowest states are too close to rank with confidence.", "The crystal comes out as a metal with its U, which suits insulators: a U favours moments, and an order of charges or orbitals that would open a gap can be missed."]}, "run_times": {"this_property": ["Our DFT code, r²SCAN+U single point with Bader charges (48 atoms, 243 k-points, spin-polarised): 11 min on 16 vCPUs (Intel Xeon)."]}}